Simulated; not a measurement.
{"formula": "Cs2HgHfCl6", "space_group": "R-3m", "property": "point defect", "of": {"defect": "Cl vacancy", "site": ["Cl", "18h", 0.1611, 0.8389, 0.0271]}, "method": {"name": "r²SCAN+rVV10 supercell at one k-point, searched from several starting structures in PBEsol, corrected for its size, and set against HSE06's band edges", "program": "VASP 6.6.1, with our DFT code for the band edges and the permittivity, and pydefect 0.10.1 for the correction", "known_error": "Seven anion vacancies' levels were 0.6 eV from measured ones on average; formation energies were 0.5 eV off for Schottky and Frenkel pairs, nearly all in halides, and a like calculation of neutral oxygen vacancies was 0.8 eV off."}, "notes": ["Only the nearest neighbours are listed, so longer bonds may be left out.", "The remaining notes are on the crystal's structure and ground state.", "The gap of a halide in r²SCAN+rVV10 is typically 25 to 35% too narrow, by our tests."], "caution": "Some of these results are doubtful; see the notes after them.", "structure": {"cell": {"a": 7.202, "c": 51.951}, "sites": [["Cs", "6c", 0, 0, 0.1373], ["Cs", "6c", 0, 0, 0.3043], ["Hg", "6c", 0, 0, 0.4153], ["Hf", "3a", 0, 0, 0], ["Hf", "3b", 0, 0, 0.5], ["Cl", "18h", 0.1611, 0.8389, 0.0271], ["Cl", "18h", 0.1617, 0.8383, 0.4731]], "relaxed_in": "r²SCAN+rVV10", "starting_structure": "a calculated one from the Alexandria database"}, "values": {"stable_charges": null, "transition_levels": null, "formation_energy_with_fermi_level_at_valence_band_top_eV": null, "formation_energy_with_fermi_level_in_mid_gap_eV": null}, "ground_state": {"method": "r²SCAN+rVV10", "program": "our DFT code", "energy_above_hull_meV_per_atom": 116, "magnetic_order": "none"}, "notes_on_the_results": {"notes": ["Charges from +3 to −1 were calculated, in a supercell of 60 atoms whose images lie 12.5 Å apart. There, at one mean-value k-point, away from Γ, VASP relaxed 13 defect structures with PBEsol, and then, with r²SCAN+rVV10, the best at each charge that the defect held. A relaxation stops, often at its first step in the second functional, once it is predicted to gain under 4 meV more in the first or 8 meV in the second, and that gain is counted. One that runs out of steps may have up to 50 meV left. The size correction (after Kumagai and Oba) uses a static permittivity taken as 4.1 to 5.0 by axis. In our DFT code's perturbation theory with r²SCAN a polar vibration is too near zero in frequency to fix the permittivity, and that vibration is taken as real and very soft. Of two sites it is on the one that is lowest at a charge of +1, by 0.16 eV in PBEsol. Its other charges were started only there, and on another site its levels may differ.", "The band edges are HSE06's, by our DFT code, 4.0 eV apart. Aligned by the mean electrostatic potential, HSE06's valence-band top lies 0.17 eV below r²SCAN+rVV10's, and its conduction-band bottom 0.34 eV above r²SCAN+rVV10's, whose gap is 3.44 eV with the supercell's settings. These values leave out spin–orbit coupling, which narrows the ground state's gap by 0.03 eV. Unless it is said below, a deep level stays put while those edges move, so its depth changes by that edge's shift.", "The defect's levels aren't settled, since at a charge of +3 and +2 the whole cell rearranged. Started from the same rearrangement, the perfect supercell gains nothing that matters in PBEsol, so the rearrangement is the defect's own, and reaches too far for this cell.", "The study goes on without counting those runs of the defect, so none of the numbers below is settled. That leaves no calculated state at a charge of +3 and +2, though one there may be stable. It may lie far lower, so any formation energy below may be far too high, and any charge beyond those that were calculated is a guess. As the Fermi level rises through the gap, the defect's charge goes from +1 to 0. (+1/0) lies 2.91 eV above the valence-band top and 1.04 eV below the conduction-band bottom.", "At a charge of +1, one Hg atom nearby moves 2.6 Å towards the site, and then has 1 Hf at 3.08 Å and 6 Cl at 3.31 to 3.72 Å. At a charge of 0, with one unpaired electron and 75% of the atoms' spin on one Hf, one Hg atom nearby moves 2.4 Å towards the site, and then has 1 Hf at 3.06 Å and 3 Cl at 3.45 to 3.67 Å.", "Formation energy, not settled: 0.13 eV with the Fermi level in mid-gap (−1.85 eV at the valence-band top and 1.06 eV at the conduction-band bottom), under the conditions of growth that favour the defect most, with a chemical potential, counted from the element at 0 K, of −3.02 eV for Cl, in equilibrium with elemental Hg, solid Cs₂HfCl₆ from the Materials Project, solid CsCl from the Materials Project and solid Hf₂Hg from the Materials Project. Under the conditions that favour it least, it costs 1.54 eV more. Where the energy is below zero, the defect would form until it had moved the Fermi level. These energies put the crystal 116 meV per atom above its competing phases of other formulas, so it is taken as level with them, which narrows the chemical potentials' range or fixes them.", "At a charge of 0 the defect can capture a hole from the valence-band top, which frees 2.91 eV. Its luminescence isn't settled, since its levels aren't, so these numbers are only for information. The atoms then move, by 9.0 amu^½ Å in mass-weighted distance, and give 0.74 eV to phonons, so the emission peaks at 2.17 eV. Of that relaxation, 0.25 eV is the correction for the cell's size, mostly for the ions' polarisation beyond it. The motion and its forces are only those within the cell. By the forces that set off that motion, the phonons' mean energy is 24 meV, and so the Huang–Rhys factor is 31. That makes the band 0.31 eV wide at half its height in the cold, and 0.48 eV at 300 K. The two states' parabolas cross 1.6 eV up, which is the classical barrier to capture without light. Any error in HSE06's gap passes into these energies.", "At a charge of +3, +2 and 0 at least one starting structure didn't settle, or rearranged the whole cell, and is left out.", "These further numbers aren't settled. States at a charge of +3 and +2 aren't counted, since the whole cell rearranged. If they are counted, then by r²SCAN+rVV10's own states, at +3, +2, +1, 0 and −1, (+3/+1) lies 0.48 eV above the valence-band top, and the uncounted state at a charge of +2 misses being stable by 0.54 eV.", "The remaining notes are on the crystal's structure and ground state.", "The crystal's strongest bonds, judged by their lengths, formed layers before its relaxation, and now form a three-dimensional network."]}, "run_times": {"this_property": ["Our DFT code, r²SCAN single point, 2 runs (20 atoms): 16 s (16 k-points) and 32 s (50 k-points) on 4 vCPUs (Intel Xeon).", "Our DFT code, r²SCAN single point with band energies (20 atoms, 16 k-points, bands at 25 k-points): 18 s on 16 vCPUs (AMD EPYC).", "Our DFT code, r²SCAN single point with band energies, 2 runs (20 atoms): 27 s (16 k-points, bands at 9 k-points) and 31 s (32 k-points, bands at 4 k-points) on 4 vCPUs (Intel Xeon).", "Our DFT code, HSE06 single point (20 atoms, 16 k-points): 3.1 min on 16 vCPUs (Intel Xeon).", "Our DFT code, r²SCAN DFPT Γ-point phonons, permittivity and Born charges with their ground state (20 atoms, 16 k-points, further k-points of its own for the field's response): 47 s on 16 vCPUs (AMD EPYC).", "pydefect, finite-size charge corrections, 17 runs: 1 to 3 s each on 4 vCPUs, summing to 35 s.", "Its runs, timed or not, include those on the perfect crystal, and any on an element, but not those behind its hull of competing phases."]}}